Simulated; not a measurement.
{"formula": "Ge5Si11", "space_group": "P1", "property": "point defect", "of": {"defect": "As on Ge's site", "site": ["Ge", "1a", 0.0026, 0.8747, 0.3741]}, "method": {"name": "HSE06 supercell at one k-point, with the atoms held where r²SCAN left them after a search in PBEsol, and corrected for its size", "program": "VASP 6.6.1, with our DFT code for the band gap and the permittivities, and pydefect 0.10.1 for the correction", "known_error": "Twenty donors' levels were 0.13 eV from measured ones on average, but the eight deeper than 0.1 eV were 0.3 off and the worst 1.2."}, "notes": ["Only the nearest neighbours are listed, so longer bonds may be left out.", "A shallow level's depth isn't the hybrid's own, since the model takes its mass and permittivity from the study in r²SCAN."], "caution": "Some of these results are doubtful; see the notes after them.", "values": {"host_band_gap_eV": 1.08, "stable_charges": [1, 0], "further_charges_may_be_stable": true, "transition_levels": [{"charges": "+1/0", "above_valence_band_eV": 1.05, "below_conduction_band_eV": 0.02, "kind": "shallow donor"}]}, "structure": {"cell": {"a": 6.746, "b": 10.303, "c": 10.304, "alpha": 81.78, "beta": 83.73, "gamma": 70.9}, "sites": [["Ge", "1a", 0, 0, 0], ["Ge", "1a", 0.0012, 0.2508, 0.2502], ["Ge", "1a", 0.0026, 0.8747, 0.3741], ["Ge", "1a", 0.3693, 0.6746, 0.7389], ["Ge", "1a", 0.3714, 0.4253, 0.4812], ["Ge", "1a", 0.3719, 0.0438, 0.6136], ["Ge", "1a", 0.4946, 0.4347, 0.6924], ["Ge", "1a", 0.5025, 0.1852, 0.4356], ["Ge", "1a", 0.8723, 0.7317, 0.5513], ["Ge", "1a", 0.8784, 0.3564, 0.674], ["Si", "1a", 0.0007, 0.6251, 0.1264], ["Si", "1a", 0.0001, 0.375, 0.8794], ["Si", "1a", 0.3711, 0.2931, 0.8656], ["Si", "1a", 0.3738, 0.547, 0.1103], ["Si", "1a", 0.3793, 0.17, 0.2312], ["Si", "1a", 0.3799, 0.7965, 0.3584], ["Si", "1a", 0.379, 0.9192, 0.9876], ["Si", "1a", 0.4967, 0.8105, 0.562], ["Si", "1a", 0.4994, 0.3132, 0.0637], ["Si", "1a", 0.4984, 0.0608, 0.8182], ["Si", "1a", 0.5018, 0.9369, 0.188], ["Si", "1a", 0.502, 0.5654, 0.3093], ["Si", "1a", 0.5016, 0.6868, 0.9424], ["Si", "1a", 0.8707, 0.2367, 0.0467], ["Si", "1a", 0.8692, 0.9836, 0.7971], ["Si", "1a", 0.8729, 0.8577, 0.1716], ["Si", "1a", 0.8732, 0.4874, 0.2966], ["Si", "1a", 0.874, 0.608, 0.9261], ["Si", "1a", 0.878, 0.1089, 0.4239], ["Si", "1a", 0.9922, 0.7503, 0.7564], ["Si", "1a", 0.9958, 0.4991, 0.4983], ["Si", "1a", 0.9956, 0.1209, 0.6269]], "relaxed_in": "r²SCAN", "starting_structure": "a calculated one from the Open Quantum Materials Database"}, "ground_state": {"method": "r²SCAN", "program": "our DFT code", "energy_above_hull_meV_per_atom": 7, "magnetic_order": "none"}, "notes_on_the_results": {"notes": ["Charges from +1 to −1 were calculated, in a supercell of 64 atoms whose images lie 10.3 Å apart. There, at one mean-value k-point, away from Γ, VASP relaxed ten defect structures with PBEsol, and then, with r²SCAN, the best at each charge that the defect held. A relaxation stops, often at its first step in the second functional, once it is predicted to gain under 4 meV more in the first or 8 meV in the second, and that gain is counted. One that runs out of steps may have up to 50 meV left. The size correction (after Kumagai and Oba) uses a static permittivity of 12.6 to 12.7 by axis. Of three sites it is on the one that is lowest at a charge of +1, by 0.01 and 0.02 eV in PBEsol. Its other charges were started only there, and on another site its levels may differ. Of the ten sites that Ge has, only three were calculated.", "VASP then ran HSE06 on two of the defect's structures and on the perfect cell, with the atoms held. Those are the states that were stable in r²SCAN or might become so, and the hybrid hasn't tested any other charge. The valence-band top is the perfect cell's highest level, moved by r²SCAN's step from its k-point to the true top, and the gap of 1.1 eV is HSE06's by our DFT code.", "As the Fermi level rises through the gap, the defect's charge goes from +1 to 0. (+1/0) is shallow: no deeper state of its electron was found, and a hydrogen-like model with a calculated band mass of 0.28 free-electron masses binds it by roughly 0.024 eV. No negative state was found to be stable in the gap.", "Counting from the valence-band top, the study from r²SCAN's energies, in the same gap, has (+1/0) shallow, about 0.024 eV from the conduction-band bottom by a hydrogen-like model.", "At a charge of +1, it has 3 Si at 2.42 Å and 1 Ge at 2.50 Å, where Ge had 3 Si at 2.40 Å and 1 Ge at 2.45 Å.", "In HSE06 some of the charge is in a band at a charge of 0, so that state is left out.", "At a charge of −1 the extra electrons spread widely from each of the search's usual starting structures that settled in PBEsol, whose conduction band lies too low. So four distorted starting structures were relaxed again at a k-point where that band lies 0.53 eV higher. None gave a settled structure with those electrons localised in the gap. A DX centre isn't ruled out.", "These further numbers aren't settled. A state at a charge of 0 isn't counted, since some of the charge is in a band. If it is counted, then by HSE06's own states, at +1 and 0, (+1/0) lies 0.24 eV below the conduction-band bottom. The energy of so spread an electron depends on the cell. At its one k-point, the perfect crystal's lowest empty level lies 0.05 eV above the conduction-band bottom, and the electron gains up to 0.10 eV by exchange with itself.", "The remaining notes are on the crystal's structure and ground state.", "At its size, the gap in r²SCAN is typically 20 to 40% too narrow, by our tests, and can be under half the real one."]}, "run_times": {"this_property": ["Our DFT code, r²SCAN single point (32 atoms, 18 k-points): 14 s on 16 vCPUs (AMD EPYC).", "Our DFT code, HSE06 single point with band energies (32 atoms, 16 k-points, bands at 7 k-points): 7.6 min on 32 vCPUs (AMD EPYC).", "Our DFT code, r²SCAN single point with band energies (32 atoms, 32 k-points, bands at 4 k-points): 20 s on 16 vCPUs (AMD EPYC).", "Our DFT code, r²SCAN DFPT Γ-point phonons, permittivity and Born charges with their ground state (32 atoms, 40 k-points, 105-point k-mesh for the density and further k-points of its own for the field's response): 24 min on 16 vCPUs (AMD EPYC).", "pydefect, finite-size charge corrections, 10 runs: 2 to 3 s each on 4 vCPUs (AMD EPYC), summing to 29 s.", "Its runs, timed or not, include those on the perfect crystal, and the semilocal search for the defect's structures."]}}